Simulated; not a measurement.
{"formula": "La3Mo4O16F", "space_group": "P-1", "property": "point defect", "of": {"defect": "Mo on La's site", "site": ["La", "2i", 0.2797, 0.6555, 0.1052]}, "method": {"name": "DD-RSH-CAM supercell at one k-point, with the atoms held where r²SCAN left them after a search in PBEsol, and corrected for its size", "program": "VASP 6.6.1, with our DFT code for the band gap and the permittivities, and pydefect 0.10.1 for the correction"}, "notes": ["Each charge's spin was chosen at a k-point that splits degenerate levels, and in PBEsol unless another came close there, so a higher one may be the true one. Only the nearest neighbours are listed, so longer bonds may be left out.", "The remaining notes are on the crystal's structure and ground state.", "In a wide-gap oxide of Ti, V, Nb, Ta, Mo or W, the gap in r²SCAN is typically 0 to 15% below the measured edge of absorption, by our tests."], "caution": "Some of these results are doubtful; see the notes after them.", "values": {"host_band_gap_eV": 6.76, "stable_charges": null, "transition_levels": [{"charges": "+3/+2", "above_valence_band_eV": null, "below_conduction_band_eV": null}, {"charges": "+2/+1", "above_valence_band_eV": null, "below_conduction_band_eV": null}, {"charges": "+1/0", "above_valence_band_eV": null, "below_conduction_band_eV": null}, {"charges": "0/-2", "above_valence_band_eV": null, "below_conduction_band_eV": null}, {"charges": "-2/-3", "above_valence_band_eV": null, "below_conduction_band_eV": null}]}, "structure": {"cell": {"a": 7.255, "b": 7.461, "c": 14.74, "alpha": 102.36, "beta": 101.33, "gamma": 100.24}, "sites": [["La", "2i", 0.1085, 0.1643, 0.2389], ["La", "2i", 0.2162, 0.7206, 0.3774], ["La", "2i", 0.2797, 0.6555, 0.1052], ["Mo", "2i", 0.1603, 0.4255, 0.8309], ["Mo", "2i", 0.2286, 0.2598, 0.4883], ["Mo", "2i", 0.3089, 0.0918, 0.015], ["Mo", "2i", 0.4003, 0.9246, 0.6715], ["O", "2i", 0.0291, 0.7859, 0.2139], ["O", "2i", 0.0697, 0.2275, 0.5616], ["O", "2i", 0.0915, 0.5448, 0.9321], ["O", "2i", 0.1249, 0.543, 0.7412], ["O", "2i", 0.1429, 0.9613, 0.9081], ["O", "2i", 0.164, 0.4168, 0.4186], ["O", "2i", 0.191, 0.9176, 0.7151], ["O", "2i", 0.2086, 0.0572, 0.3921], ["O", "2i", 0.24, 0.3051, 0.0436], ["O", "2i", 0.2631, 0.9957, 0.1141], ["O", "2i", 0.3346, 0.8928, 0.5466], ["O", "2i", 0.3951, 0.388, 0.8611], ["O", "2i", 0.4349, 0.8498, 0.2765], ["O", "2i", 0.4505, 0.8272, 0.0001], ["O", "2i", 0.4635, 0.3375, 0.5595], ["O", "2i", 0.4752, 0.2444, 0.3], ["F", "2i", 0.2317, 0.4854, 0.2309]], "relaxed_in": "r²SCAN", "starting_structure": "a calculated one from the Materials Project"}, "ground_state": {"method": "r²SCAN", "program": "our DFT code", "energy_above_hull_meV_per_atom": 8, "magnetic_order": "none"}, "notes_on_the_results": {"notes": ["Charges from +3 to −3 were calculated, in a supercell of 96 atoms whose images lie 9.4 Å apart. There, at one mean-value k-point, away from Γ, VASP relaxed 39 defect structures with PBEsol, and then, with r²SCAN, the best at each charge that the defect held. A relaxation stops, often at its first step in the second functional, once it is predicted to gain under 4 meV more in the first or 8 meV in the second, and that gain is counted. One that runs out of steps may have up to 50 meV left. The size correction (after Kumagai and Oba) uses a static permittivity of 11.8 to 14.1 by axis. Of three sites it is on the one that is lowest at a charge of +3, by 1.14 and 1.32 eV in PBEsol. Its other charges were started only there, and on another site its levels may differ.", "VASP then ran DD-RSH-CAM on seven of the defect's structures and on the perfect cell, with the atoms held. Those are the states that were stable in r²SCAN or might become so, with any other spin that lay lowest in PBEsol but that neither of the two could hold, and the hybrid hasn't tested any other charge. The valence-band top is the perfect cell's highest level, moved by r²SCAN's step from its k-point to the true top, and the gap of 6.8 eV is DD-RSH-CAM's by our DFT code. DD-RSH-CAM's share of exact exchange falls from 100% at short range to 27% at long range, which is the inverse of the crystal's electronic permittivity, and is half way between at 0.4 Å. Where a band edge is made of d levels whose shell isn't full, DD-RSH-CAM's gap can be far too wide: by 1 to 3 eV in the monoxides from MnO to NiO (Liu et al., 2020, J. Phys.: Condens. Matter 32, 015502). In our tests it is 0.7 eV too wide in TiO₂, whose shell is empty, and in LiCoO₂, whose cobalt has no moment, it is 6.5 eV where HSE06 gives 4.2.", "As the Fermi level rises through the gap, the defect's charge seems to go from +3 to +2, then +1, then 0, then −2, then −3. (+3/+2) isn't settled, and came out 2.87 eV above the valence-band top and 3.89 eV below the conduction-band bottom. (+2/+1) isn't settled, and came out 3.37 eV above the valence-band top and 3.39 eV below the conduction-band bottom. (+1/0) isn't settled, and came out 4.11 eV above the valence-band top and 2.65 eV below the conduction-band bottom. (0/−2) isn't settled, and came out 5.54 eV above the valence-band top and 1.22 eV below the conduction-band bottom. It takes more than one electron at once (negative U), and there the charge −1 lies 0.39 eV higher. (−2/−3) isn't settled, and came out 6.35 eV above the valence-band top and 0.42 eV below the conduction-band bottom.", "Counting from the valence-band top, the study from r²SCAN's energies, in HSE06's gap of 5.1 eV, has (+3/+2) at 2.37 eV; (+2/+1) at 2.69 eV; (+1/0) at 3.15 eV; (0/−1) at 4.37 eV; (−1/−2) at 4.59 eV; (−2/−3) at 4.70 eV. That puts (+3/+2) 2.72 eV, (+2/+1) 2.40 eV, (+1/0) 1.94 eV, (0/−1) 0.72 eV, (−1/−2) 0.50 eV and (−2/−3) 0.39 eV below HSE06's conduction-band bottom.", "At a charge of +3, it has 5 O at 1.78 to 1.98 Å and 1 F at 2.09 Å, where La had 8 O at 2.41 to 2.82 Å and 1 F at 2.50 Å (of which 3 O are now 3.30 to 3.67 Å away), and lies 0.7 Å off the site, and 2 O atoms have moved 2.2 to 2.3 Å towards the defect's site. At a charge of +2, with one unpaired electron and 80% of the atoms' spin on one Mo, it has 5 O at 1.77 to 2.05 Å and 1 F at 2.09 Å, where La had 8 O at 2.41 to 2.82 Å and 1 F at 2.50 Å (of which 3 O are now 3.35 to 3.68 Å away), and lies 0.7 Å off the site, and 2 O atoms have moved 2.1 Å towards the defect's site. At a charge of +1, with two unpaired electrons and 91% of the atoms' spin on one Mo, it has 5 O at 1.95 to 2.15 Å and 1 F at 2.04 Å, where La had 8 O at 2.41 to 2.82 Å and 1 F at 2.50 Å (of which 3 O are now 3.19 to 3.43 Å away), and lies 0.5 Å off the site, and 2 O atoms have moved 0.8 to 0.9 Å towards the defect's site. At a charge of 0, with three unpaired electrons and 88% of the atoms' spin on one Mo, it has 5 O at 2.03 to 2.13 Å and 1 F at 2.16 Å, where La had 8 O at 2.41 to 2.82 Å and 1 F at 2.50 Å (of which 3 O are now 3.23 to 3.50 Å away), and lies 0.6 Å off the site, and 2 O atoms have moved 0.9 to 1.0 Å off their sites. At a charge of −2, with one unpaired electron and 56% of the atoms' spin on one Mo, it has 5 O at 1.98 to 2.24 Å and 1 F at 2.25 Å, where La had 8 O at 2.41 to 2.82 Å and 1 F at 2.50 Å (of which 3 O are now 3.39 to 3.79 Å away), and lies 0.8 Å off the site, and 2 O atoms have moved 0.8 to 0.9 Å towards the defect's site.", "At a charge of +2, DD-RSH-CAM leaves a force of 2.8 eV/Å, net of any in the perfect cell, on an atom, so that state might gain up to some tenths of an eV by relaxing.", "Where Mo has a partly filled d or f shell, its levels are less sure, since its structures and spins come from semilocal functionals, and a hybrid too can misplace such a shell. At a charge of −2 and −3 the host's own atoms have taken moments in the hybrid, which the runs without spin lack. That can make it far too stable, so these levels and energies can't be trusted.", "In r²SCAN another spin lay about as low at a charge of −2. The hybrid may not have been run with that spin, so such a charge may be more stable than it seems here."], "on_the_method": {"known_error": "This sort of defect wasn't checked systematically, but donors' levels deeper than 0.1 eV were 0.4 eV from measured ones on average, and anion vacancies' 0.2 eV."}}, "run_times": {"this_property": ["Our DFT code, r²SCAN DFPT permittivity and Born charges with their ground state (48 atoms, 18 k-points, further k-points of its own for the field's response): 61 s on 16 vCPUs (AMD EPYC).", "Our DFT code, RPA@r²SCAN dielectric matrix at one q-point with its ground state (48 atoms, 2 k-points, 3,103 empty bands, 100 eV screening cutoff): 6.6 min on 16 vCPUs (AMD EPYC).", "Our DFT code, DD-RSH-CAM single point (48 atoms, 8 k-points): 4.2 min on 32 vCPUs (AMD EPYC).", "Our DFT code, DD-RSH-CAM's screened stand-in single point with band energies (48 atoms, 8 k-points, bands at 5 k-points): 8.0 min on 32 vCPUs (AMD EPYC).", "Our DFT code, r²SCAN single point (48 atoms, 18 k-points): 17 s on 16 vCPUs (AMD EPYC).", "Our DFT code, HSE06 single point with band energies (48 atoms, 8 k-points, bands at 5 k-points): 8.1 min on 32 vCPUs (AMD EPYC).", "Our DFT code, r²SCAN single point with band energies (48 atoms, 32 k-points, bands at 4 k-points): 11 s on 16 vCPUs (AMD EPYC).", "Our DFT code, r²SCAN DFPT Γ-point phonons, permittivity and Born charges with their ground state (48 atoms, 18 k-points, further k-points of its own for the field's response): 5.0 min on 16 vCPUs (AMD EPYC).", "pydefect, finite-size charge corrections, 47 runs: 2 to 4 s each on 4 vCPUs, summing to 2.1 min.", "Its runs, timed or not, include those on the perfect crystal, and the semilocal search for the defect's structures."]}}